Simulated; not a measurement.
{"formula": "K2CaUS4", "space_group": "P2/m", "property": "relaxed structure and formation energy", "method": {"name": "r²SCAN+rVV10", "program": "dft", "known_error": "On compounds of Pa to Cm in our tests, with or without rVV10, it missed over 50 measured formation enthalpies by 0.07 to 0.08 eV per atom and 147 volumes by 2.2% on average. Its competing phases and elements may have used any of our builds. Put on one zero, their energies agreed within 0.13 meV per atom in nine of ten, but about one magnetic run in fifty ended in another state."}, "notes": ["A learned potential took the relaxation's first steps, and DFT finished it. No distortion of lower symmetry was looked for, except any that an order of spins or orbitals brings, so the crystal may be unstable against one.", "The hull is built from a list of measured and predicted phases of these elements, in the same method. Most of those were relaxed by a learned potential and then loosely by DFT, which in a few left the potential's cell as it was.", "In our tests the cohesive energies of Th to Cm missed by up to 1 eV per atom.", "A label such as K1 counts that element's sites, in the structure's order.", "The formation energy is relative to bcc K, fcc Ca, α-U and orthorhombic S₈.", "Our list of phases has no other structure of this formula, so none was compared.", "A partly filled 5f shell has several states in r²SCAN, and a calculation can end in one that is up to 0.1 eV per atom above the lowest, with another gap and another ranking of the magnetic orders.", "The moments on uranium are the spins alone, without the orbital moment, which opposes the spin and is usually as large or larger. The real moments on uranium, and their order, may be quite different, or they may vanish.", "Uranium has no stable isotope, so this crystal is radioactive.", "r²SCAN+rVV10 can choose the wrong magnetic order, or give one to a crystal that really has none."], "caution": "Some of these results are doubtful; see the notes after them.", "values": {"formation_energy_eV_per_atom": -1.931, "energy_above_hull_meV_per_atom": 0, "cohesive_energy_eV_per_atom": 4.73, "band_gap_eV": 0.52, "gap_is_direct": false, "least_direct_gap_eV": 0.71, "density_g_per_cm3": 3.83, "volume_Å3_per_atom": 26.26, "magnetic_order": "ferromagnetic", "kind_of_order_is_decided_in_this_method": false, "net_moment_μB_per_formula_unit": 2.0, "dimensions_of_bonding": 3, "is_polar": false, "nearest_neighbours_Å": {"U–S": 2.67, "Ca–S": 2.83, "K–S": 3.12}, "neighbours": {"K1": "6 S (4 at 3.22 and 2 at 3.26 Å) [KS₆ octahedron, angles 80 to 100°]", "K2": "6 S (2 at 3.12 and 4 at 3.16 Å) [KS₆ octahedron, angles 77 to 103°]", "Ca": "6 S (2 at 2.83 and 4 at 2.85 Å) [CaS₆ octahedron, angles 83 to 97°]", "U": "6 S (2 at 2.67 and 4 at 2.77 Å) [US₆ octahedron, angles 84 to 96°]", "S1": "1 U at 2.67 Å, 2 Ca at 2.85 Å and 3 K (2 at 3.16 and 1 at 3.26 Å)", "S2": "2 U at 2.77 Å, 1 Ca at 2.83 Å and 3 K (1 at 3.12 and 2 at 3.22 Å)"}, "lowest_mixture_of_other_formulas": [{"formula": "K2US3", "space_group": "C2/m", "share_of_atoms": 0.75, "formation_energy_eV_per_atom": -1.746, "structure_is_by_analogy": true}, {"formula": "CaS", "space_group": "Fm-3m", "share_of_atoms": 0.25, "formation_energy_eV_per_atom": -2.485, "structure_is_from": "the Materials Project"}], "energy_above_that_mixture_meV_per_atom": -1}, "structure": {"cell": {"a": 7.039, "b": 4.129, "c": 7.599, "beta": 107.99}, "sites": [["K", "1a", 0, 0, 0], ["K", "1e", 0.5, 0.5, 0], ["Ca", "1f", 0, 0.5, 0.5], ["U", "1g", 0.5, 0, 0.5], ["S", "2m", 0.2512, 0, 0.7039], ["S", "2n", 0.2746, 0.5, 0.2948]], "relaxed_in": "r²SCAN+rVV10", "before_relaxation": {"source": "a calculated one from the Alexandria database", "space_group": "P2/m", "cell": {"a": 7.11, "b": 4.12, "c": 7.698, "beta": 107.74}, "sites": [["K", "1a", 0, 0, 0], ["K", "1e", 0.5, 0.5, 0], ["Ca", "1f", 0, 0.5, 0.5], ["U", "1g", 0.5, 0, 0.5], ["S", "2m", 0.2515, 0, 0.7013], ["S", "2n", 0.2787, 0.5, 0.2992]]}}, "notes_on_the_results": {"notes": ["Through its 6 S, Ca shares edges with 2 Ca and 4 U. Through its 6 S, U shares edges with 4 Ca and 2 U. That count leaves out K.", "The magnetic order is undecided, since the lowest states are too close to rank with confidence.", "The band gap is indirect, from Γ to the zone-boundary point k = (0, 0.5, 0.5). Both edges of the gap belong to the majority spin. The least direct gap within one spin lies at the zone-boundary point k = (0.5, 0, −0.5). r²SCAN puts the filled 5f levels of uranium too high and the empty ones too low, so the real gap may be much wider than r²SCAN's. Here k is in the reciprocal axes of the conventional cell.", "Its bands and formation energy have no values with spin–orbit coupling, since the further runs for that didn't find the crystal's gap again, even without the coupling. Those runs have no gap, with the coupling or without it."]}, "run_times": {"relaxation_and_ground_state": ["The learned potential PET-OMat, first guess at the structure, which DFT may not use (8 atoms): 7 s on 4 vCPUs (AMD EPYC).", "r²SCAN+rVV10 single point, 6 runs (8 atoms): from 11 s (96 k-points, light settings) to 29 s (96 k-points, spin-polarised, light settings) on 4 vCPUs (Intel Xeon), summing to 2.3 min.", "r²SCAN+rVV10 single point, 11 runs (spin-polarised): from 6 s (16 atoms, 48 k-points, light settings) to 27 s (8 atoms, 256 k-points) on 16 vCPUs, summing to 2.7 min.", "r²SCAN+rVV10 relaxation (8 atoms, 96 k-points, spin-polarised, 6 steps): 1.7 min on 16 vCPUs (Intel Xeon).", "r²SCAN+rVV10 single point with band energies, 3 runs (8 atoms, 200 k-points, spin-polarised): from 9 s (bands at 30 k-points) to 16 s (bands at 15 k-points) on 16 vCPUs, summing to 39 s.", "r²SCAN+rVV10 single point with band energies (8 atoms, 54 k-points, bands at 17 k-points, spin-polarised): 23 s on 4 vCPUs (Intel Xeon).", "r²SCAN+rVV10+SOC single point with band energies (8 atoms, 54 k-points, bands at 17 k-points): 11 s on 16 vCPUs (AMD EPYC).", "Together these used 95 vCPU-minutes."]}}